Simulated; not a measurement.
{"formula": "Mg4Pd5In", "space_group": "P4/mmm", "property": "orbital make-up of the electronic states", "method": {"name": "r²SCAN, with Löwdin's projections of the states", "program": "our DFT code", "known_error": "In our tests on 61 crystals, our DFT code and VASP agreed within 0.05 eV on a centre and 1 point on a share nine times in ten, but another choice of orbitals often changes a share by 10 to 60% of itself, and typically moves a centre by 0.1 eV, or by 0.3 for an early metal's d and 0.7 for a metal's p."}, "notes": ["Our DFT code projects the states on free atoms' orbitals, made orthogonal by Löwdin's method, and our own script averages over energy, so counts and shares are approximate.", "A shell's centre is the mean energy of the middle 80% of its filled states, over all its element's atoms, and its marks are the means around their 10% and 90% points. Its count includes its share of the bonds, so a formally empty shell has one too.", "Energies are from the Fermi level, and states are counted down to −12 eV, or −17 for In 5s and In 5p. A shell may have gaps between its marks, so its centre is a mean and needn't be a level. Weight in a distant band can pull a mark far out, and the centre too.", "Densities of states are of both spins, and are converged to about 5%, except beside narrow peaks and in dips. Those at the Fermi level are averaged over about 0.1 eV, so beside a steep edge they take in its tail.", "These states are calculated without spin–orbit coupling, which would split In 5p."], "caution": "Some of these results are doubtful; see the notes after them.", "values": {"filled_shells": {"Pd 4d": {"electrons_per_atom": 9.6, "centre_eV": -3.22, "lower_mark_eV": -4.5, "upper_mark_eV": -2.1}, "In 5s": {"electrons_per_atom": 1.1, "centre_eV": -6.59, "lower_mark_eV": -9.1, "upper_mark_eV": -2.1}, "In 5p": {"electrons_per_atom": 2.3, "centre_eV": -3.68, "lower_mark_eV": -7.3, "upper_mark_eV": -0.5}}, "states_at_the_fermi_level_per_eV_per_atom": 0.36, "mean_states_per_eV_per_atom_in_ranges_from_the_fermi_level": {"−1.5 to 0 eV": 0.28, "−0.3 to 0 eV": 0.4, "0 to 0.3 eV": 0.34, "0 to 1.5 eV": 0.3}, "shares_at_the_fermi_level_percent": {"Pd 4d": 29, "In 5p": 12, "In 5s": 2, "the rest": 57}, "states_at_the_fermi_level_per_eV_per_atom_of_its_element": {"Pd 4d": 0.21, "In 5s": 0.082, "In 5p": 0.43}}, "structure": {"cell": {"a": 3.176, "c": 15.933}, "sites": [["Mg", "2g", 0, 0, 0.0983], ["Mg", "2g", 0, 0, 0.2951], ["Pd", "1c", 0.5, 0.5, 0], ["Pd", "2h", 0.5, 0.5, 0.1959], ["Pd", "2h", 0.5, 0.5, 0.3947], ["In", "1b", 0, 0, 0.5]], "relaxed_in": "r²SCAN", "starting_structure": "a calculated one from the Alexandria database"}, "ground_state": {"method": "r²SCAN", "program": "our DFT code", "energy_above_hull_meV_per_atom": 18, "magnetic_order": "none"}, "notes_on_the_results": {"notes": ["Within 1.5 eV of the Fermi level the density of states, per eV and atom and averaged over about 0.1 eV, is highest (0.41) at −0.20 eV. Within 1.5 eV of the Fermi level it is lowest (0.18) at −0.85 eV.", "The rest of the states lies in shells that aren't named, such as most elements' outer s, or in no orbital, as between the atoms. At the Fermi level it is so large that the named shells are a poor description. Most metals' empty p shells aren't projected on, so their neighbours' counts and shares take in part of that weight."]}, "run_times": {"this_property": ["Our DFT code, r²SCAN single point with density of states (10 atoms, 363 k-points, 2,205-point k-mesh for the density of states): 15 s on 16 vCPUs (AMD EPYC)."]}}